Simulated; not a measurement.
{"formula": "RhPd2Pt2", "space_group": "R-3m", "property": "magnetic ordering temperature, exchange couplings and magnons", "method": {"name": "r²SCAN linear response, with a classical Monte Carlo", "program": "The DFT code and UppASD 6.0.2"}, "notes": ["The spins are turned slightly, with all the electrons free to relax, and the energy is mapped on E = −Σ J e·e over pairs of unit vectors, so a positive J favours parallel spins.", "The Curie–Weiss temperature is much rougher than an ordering temperature, and can have the wrong sign where couplings compete.", "A coupling's neighbours are the number of such pairs that an atom of its first site has, on average.", "The values leave out spin–orbit coupling.", "The remaining notes are on the crystal's structure and ground state.", "The magnetic orders were compared without spin–orbit coupling, which is strong on Rh, and can change which is lowest.", "r²SCAN can give a metal moments that are too large, or that the real one lacks, and can choose the wrong order."], "caution": "Some of these results are doubtful; see the notes after them.", "structure": {"cell": {"a": 2.754, "c": 34.138}, "sites": [["Rh", "3a", 0, 0, 0], ["Pd", "6c", 0, 0, 0.1334], ["Pt", "6c", 0, 0, 0.3987]], "relaxed_in": "r²SCAN", "starting_structure": "a calculated one from the Alexandria database"}, "values": {"curie_temperature_K": 353, "mean_field_temperature_K": 758, "curie_weiss_temperature_K": 703, "model_keeps_the_order": true, "magnon_bandwidth_meV": 864, "mean_spins_with_what_they_induce_μB": {"Rh": 1.21, "Pd": 0.33, "Pt": 0.42}, "chief_couplings": [{"pair": "Rh–Pt", "distance_Å": 2.74, "neighbours": 6, "J_meV": 22.7}, {"pair": "Rh–Rh", "distance_Å": 2.75, "neighbours": 6, "J_meV": 28.9}, {"pair": "Rh–Rh", "distance_Å": 5.51, "neighbours": 6, "J_meV": -8.0}, {"pair": "Pd–Pd", "distance_Å": 2.75, "neighbours": 6, "J_meV": 6.8}, {"pair": "Pd–Pd", "distance_Å": 2.77, "neighbours": 3, "J_meV": 5.9}, {"pair": "Pt–Pt", "distance_Å": 2.75, "neighbours": 6, "J_meV": 9.7}, {"pair": "Pd–Pt", "distance_Å": 2.81, "neighbours": 3, "J_meV": 5.5}]}, "ground_state": {"method": "r²SCAN", "program": "dft", "energy_above_hull_meV_per_atom": 29, "magnetic_order": "ferromagnetic"}, "notes_on_the_results": {"notes": ["In this calculation it is a metal.", "All of one atom's couplings add up to: Rh +267, Pd +82.2, Pt +146 meV. The model fades them out between 12 and 24 Å, and each sum is of the faded ones, though the chief couplings are given whole.", "In the model this order is stable against every small turn, so no spiral, canting or other order lies lower. But the DFT code, with all the couplings that its k-mesh gives and none faded out, warned that the order is unstable. So it is doubtful that the order holds, though the model keeps it.", "Near its ordering temperature its more weakly coupled spins have lost most of their order, which loosens the ties among the rest. So that temperature is from a second Monte Carlo, on a larger sample that is shaped for the stiffness left there. It is only an estimate, and may be the temperature at which the order spreads across one of that sample's layers. Pairs with the small moments of Pd and Pt carry 78% of the couplings. Such moments change their size as they turn, which the model leaves out, so the temperatures are rough. Couplings that oppose this order cancel 32% of those that favour it. The Monte Carlo's figure is sensitive to errors in that share.", "The magnons are from linear spin-wave theory without anisotropy, and the stiffness D of ħω = Dq² is 340 meV Å², the geometric mean of three principal values that run from 280 to 370. That is an exchange stiffness A of 5.0 pJ/m. But the long waves depend too much on distant couplings for that to be given as a value. The higher magnons would be broadened by the electrons' spin flips.", "The response is on a k-mesh of 1,568 points, with a smearing of 0.1 eV.", "A metal's distant couplings converge slowly. In our test on 142 metals of up to 16 atoms, by the force theorem, a k-mesh 1.5 times as fine, with the couplings faded out by 36 Å, changed the mean-field temperature by a median 1%. It changed those stiffnesses and magnon speeds that we would give as values by a median 3%, and one in ten by over 14%, and it reversed the order's stability against small turns in 9 of the metals."]}, "run_times": {"this_property": ["r²SCAN single point (5 atoms, 200 k-points, spin-polarised, light settings): 9 s on 4 vCPUs (AMD EPYC).", "r²SCAN single point with exchange couplings (5 atoms, 1,568 k-points, spin-polarised): 6.8 min on 8 vCPUs (Intel Xeon).", "UppASD, classical Heisenberg Monte Carlo temperature scan with the model's ground state and spin waves (5 spins and 9,728 couplings per cell, supercells of some thousands of spins): 21 min on 4 vCPUs (AMD EPYC).", "UppASD, classical Heisenberg Monte Carlo temperature scan on a larger sample (a supercell of some tens of thousands of spins): 47 min on 16 vCPUs (AMD EPYC).", "Together these used 15 vCPU-hours."]}}